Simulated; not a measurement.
{"formula": "YPd6Cu5", "space_group": "Cmmm", "property": "plasma frequency and Fermi velocity", "method": {"name": "r²SCAN", "program": "The DFT code and BoltzTraP2 26.3.1", "known_error": "In our tests on 28 metals, its plasma frequencies missed the measured ones by 13% in the median and were mostly too high, most of all in the magnets Fe and FeSn, at 1.7 and 2.6 times the measured."}, "notes": ["BoltzTraP2 interpolated the bands from 204 irreducible k-points. The sums over the Fermi surface are at 300 K, without spin–orbit coupling. The plasma frequency is Drude's, unscreened. All electrons are taken to have one mean free path λ, which isn't calculated. Correlations that make electrons heavier are left out."], "structure": {"cell": {"a": 4.064, "b": 12.148, "c": 6.997}, "sites": [["Y", "2a", 0, 0, 0], ["Pd", "4l", 0, 0.5, 0.2691], ["Pd", "8n", 0, 0.171, 0.2649], ["Cu", "2d", 0, 0, 0.5], ["Cu", "4i", 0, 0.3215, 0], ["Cu", "4j", 0, 0.3363, 0.5]], "relaxed_in": "r²SCAN", "starting_structure": "a calculated one from the Alexandria database"}, "values": {"plasma_frequency_eV": 4.19, "rms_fermi_velocity_1e5_m_per_s": 6.43, "resistivity_times_mean_free_path_1e-16_ohm_m2": 19.1, "lowest_plasma_frequency_eV": 3.83, "highest_plasma_frequency_eV": 4.41, "resistivity_times_mean_free_path_along_best_axis_1e-16_ohm_m2": 17.9, "resistivity_times_mean_free_path_along_worst_axis_1e-16_ohm_m2": 21.6}, "ground_state": {"method": "r²SCAN", "program": "dft", "energy_above_hull_meV_per_atom": 56, "magnetic_order": "none"}, "notes_on_the_results": {"notes": ["The plasma frequency is 4.41 eV along b, 4.30 along a and 3.83 along c, with a root mean square of 4.19. On their own k-mesh, these sums have 0.23 states per eV and atom at the Fermi level.", "The resistivity times λ is 17.9 × 10⁻¹⁶ Ω m² along b, 18.1 along a and 21.6 along c, with a harmonic mean of 19.1."]}, "run_times": {"this_property": ["r²SCAN single point with band energies, 3 runs (12 atoms, 300 k-points): from 8 s (bands at 88 k-points) to 18 s (bands at 320 k-points) on 16 vCPUs (AMD EPYC), summing to 38 s.", "BoltzTraP2, band interpolation and Boltzmann transport, 2 runs (12 atoms, 7 bands): 6 s (88 irreducible k-points) and 7 s (204 irreducible k-points) on 4 vCPUs (AMD EPYC).", "Together these used 11 vCPU-minutes."]}}